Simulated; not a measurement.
{"material": "Cu₉In₄", "family": "alloyed compounds of solder joints and wire bonds", "design": {"compound": "Cu9In4", "pad_additive": "none", "pad_percent": 10, "solder_additive": "none", "solder_percent": 10}, "formula": "Cu9In4", "started_from": "a structure of the plain compound from a list of calculated crystals, which a learned potential may have relaxed", "space_group_of_that_start": "P-43m", "method": "r²SCAN, at 0 K, with the cell and atoms relaxed and without spin–orbit coupling", "check_against_measurements": {"summary": "For plain compounds the change of volume passed its check against diffraction, where differences between two missed by 1.6 percentage points (root mean square, 106 crystals), or 2.1 for those of Fe and Co (19). So did an additive's effect on it in alloys without Fe or Co, missing by 0.8 in 10 series. The heat was compared with calorimetry on 52 crystals, and on 11 additions, whose effects it missed by 3.7 kJ for each mole of atoms, against a bar of 2.5, and the energy above rivals is unchecked.", "properties": {"change of volume": {"bar": "missed, with an error in an additive's effect of 1.01 percentage points in alloys with Fe or Co, the only ones that missed, against a bar of 1 and 1.7 for predicting no change", "least_change_taken_as_resolved": "2.2 percentage points"}, "heat of reaction": {"bar": "missed, with an error in a change of 11 kJ for each mole of atoms, against a bar of 8 and 27 for predicting no change", "least_change_taken_as_resolved": "11.1 kJ/mol of atoms"}}}, "warnings": "The compound is in the lowest of the ordered structures that were tried, which isn't always the one that is known, and it may form only when hot or under pressure. Most measured compounds of Cu, Ni, Fe and Co give out more heat than is calculated, so a positive heat needn't mean that one doesn't form. The rivals are the elements and a list of binary compounds, calculated in the same way, with no solid solutions or ternary compounds. Phonons aren't tested.", "volume_change_on_forming_from_the_solid_elements_percent": -9.65, "heat_of_formation_kJ_per_mole_of_atoms": -2.19, "energy_above_its_rivals_kJ_per_mole_of_atoms": 1.43, "rivals_lowest_mixture_by_shares_of_the_atoms": {"In": 0.011, "Cu7In3": 0.989}, "largest_move_of_an_atom_on_relaxing_angstrom": 0.1, "largest_strain_of_the_cells_shape_percent": 0.0, "passes_the_test_of_stability": true, "test_of_stability": "On relaxing, no atom moves by over 0.6 Å and the cell's shape strains by at most 12%. The crystal also lies at most 5 kJ for each mole of atoms above its rivals, or, if the compound without additives already lies above its own rivals, at most 5 kJ more than that.", "volume_cubic_angstrom_per_atom": 14.46, "density_g_per_cm3": 9.109, "structure_before_relaxing": {"cell_angstrom": [[9.1878, 0.0, 0.0], [0.0, 9.1878, 0.0], [0.0, 0.0, 9.1878]], "symbols": ["In", "In", "In", "In", "In", "In", "In", "In", "In", "In", "In", "In", "In", "In", "In", "In", "Cu", "Cu", "Cu", "Cu", "Cu", "Cu", "Cu", "Cu", "Cu", "Cu", "Cu", "Cu", "Cu", "Cu", "Cu", "Cu", "Cu", "Cu", "Cu", "Cu", "Cu", "Cu", "Cu", "Cu", "Cu", "Cu", "Cu", "Cu", "Cu", "Cu", "Cu", "Cu", "Cu", "Cu", "Cu", "Cu"], "fractional_positions": [[0.19174, 0.53578, 0.19174], [0.80826, 0.53578, 0.80826], [0.19174, 0.80826, 0.46423], [0.87307, 0.12693, 0.87307], [0.80826, 0.19174, 0.46423], [0.19174, 0.19174, 0.53578], [0.80826, 0.80826, 0.53578], [0.46423, 0.80826, 0.19174], [0.53578, 0.19174, 0.19174], [0.46423, 0.19174, 0.80826], [0.12693, 0.12693, 0.12693], [0.80826, 0.46423, 0.19174], [0.53578, 0.80826, 0.80826], [0.12693, 0.87307, 0.87307], [0.19174, 0.46423, 0.80826], [0.87307, 0.87307, 0.12693], [0.67926, 0.96823, 0.32074], [0.32074, 0.67926, 0.96823], [0.35858, 0.0, 0.0], [0.5, 0.5, 0.85707], [0.33034, 0.33034, 0.33034], [0.03177, 0.32074, 0.32074], [0.40203, 0.40203, 0.59797], [0.03177, 0.67926, 0.67926], [0.83109, 0.1689, 0.1689], [0.40203, 0.59797, 0.40203], [0.5, 0.85707, 0.5], [0.5, 0.14293, 0.5], [0.67926, 0.03177, 0.67926], [0.66966, 0.33034, 0.66966], [0.67926, 0.67926, 0.03177], [0.1689, 0.16891, 0.8311], [0.67926, 0.32074, 0.96823], [0.85707, 0.5, 0.5], [0.5, 0.5, 0.14293], [0.32074, 0.03177, 0.32074], [0.59797, 0.59797, 0.59797], [0.0, 0.0, 0.35858], [0.64142, 0.0, 0.0], [0.96823, 0.67926, 0.32074], [0.0, 0.64142, 0.0], [0.66966, 0.66966, 0.33034], [0.16891, 0.8311, 0.1689], [0.59797, 0.40203, 0.40203], [0.32074, 0.96823, 0.67926], [0.0, 0.0, 0.64142], [0.32074, 0.32074, 0.03177], [0.14293, 0.5, 0.5], [0.0, 0.35858, 0.0], [0.33034, 0.66966, 0.66966], [0.96823, 0.32074, 0.67926], [0.8311, 0.83109, 0.8311]]}, "structure_after_relaxing": {"cell_angstrom": [[9.0934, 0.0, 0.0], [0.0, 9.0934, 0.0], [0.0, -0.0, 9.0934]], "symbols": ["In", "In", "In", "In", "In", "In", "In", "In", "In", "In", "In", "In", "In", "In", "In", "In", "Cu", "Cu", "Cu", "Cu", "Cu", "Cu", "Cu", "Cu", "Cu", "Cu", "Cu", "Cu", "Cu", "Cu", "Cu", "Cu", "Cu", "Cu", "Cu", "Cu", "Cu", "Cu", "Cu", "Cu", "Cu", "Cu", "Cu", "Cu", "Cu", "Cu", "Cu", "Cu", "Cu", "Cu", "Cu", "Cu"], "fractional_positions": [[0.19187, 0.53604, 0.19187], [0.80813, 0.53604, 0.80813], [0.19187, 0.80813, 0.46396], [0.86662, 0.13338, 0.86662], [0.80813, 0.19187, 0.46396], [0.19187, 0.19187, 0.53604], [0.80813, 0.80813, 0.53604], [0.46396, 0.80813, 0.19187], [0.53604, 0.19187, 0.19187], [0.46396, 0.19187, 0.80813], [0.13338, 0.13338, 0.13338], [0.80813, 0.46396, 0.19187], [0.53604, 0.80813, 0.80813], [0.13338, 0.86662, 0.86662], [0.19187, 0.46396, 0.80813], [0.86662, 0.86662, 0.13338], [0.67392, 0.97162, 0.32608], [0.32608, 0.67392, 0.97162], [0.35737, -0.0, -0.0], [0.5, 0.5, 0.85216], [0.33048, 0.33048, 0.33048], [0.02838, 0.32608, 0.32608], [0.4024, 0.4024, 0.5976], [0.02838, 0.67392, 0.67392], [0.83448, 0.16552, 0.16552], [0.4024, 0.5976, 0.4024], [0.5, 0.85216, 0.5], [0.5, 0.14784, 0.5], [0.67392, 0.02838, 0.67392], [0.66952, 0.33048, 0.66952], [0.67392, 0.67392, 0.02838], [0.16552, 0.16552, 0.83448], [0.67392, 0.32608, 0.97162], [0.85216, 0.5, 0.5], [0.5, 0.5, 0.14784], [0.32608, 0.02838, 0.32608], [0.5976, 0.5976, 0.5976], [-0.0, -0.0, 0.35737], [0.64263, -0.0, -0.0], [0.97162, 0.67392, 0.32608], [-0.0, 0.64263, -0.0], [0.66952, 0.66952, 0.33048], [0.16552, 0.83448, 0.16552], [0.5976, 0.4024, 0.4024], [0.32608, 0.97162, 0.67392], [-0.0, -0.0, 0.64263], [0.32608, 0.32608, 0.02838], [0.14784, 0.5, 0.5], [-0.0, 0.35737, -0.0], [0.33048, 0.66952, 0.66952], [0.97162, 0.32608, 0.67392], [0.83448, 0.83448, 0.83448]]}, "unused_percentage": "Where the design's additive is \"none\", nothing is added, and the percentage beside it has no effect.", "run_times": ["r²SCAN relaxation of the cell, 2 runs (52 atoms): 519 to 750 s each on 16 vCPUs (AMD EPYC, Intel Xeon).", "r²SCAN bands in the DFT code (52 atoms): 98 s on 16 vCPUs (Intel Xeon)."]}